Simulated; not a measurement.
{"formula": "Ca2Bi2O7", "space_group": "Imma", "property": "shifts of the vibrations at Γ with pressure", "method": {"name": "harmonic modes at Γ, from force constants by perturbation theory in r²SCAN, in cells with 2% less and more volume, with the shape and atoms relaxed", "program": "The DFT code, with our own scripts for the modes and their slopes", "known_error": "In our tests on 14 insulators without moments, half of 62 measured slopes, all under 10 cm⁻¹ per GPa, were met within 0.4, and nine in ten within 1.1."}, "notes": ["A Grüneisen parameter is −d ln ν/d ln V, and a slope is that times the frequency over the bulk modulus, both at zero pressure and 0 K.", "A line whose frequency is imaginary or zero is given no shift.", "In our tests, two codes' Grüneisen parameters differed by up to 0.15 for lines above 170 cm⁻¹, and mostly by up to 0.4 for those from 90 to 150, and none under 90 was compared. For a line near 90 cm⁻¹ that pressure softens fast, they were −5.9 and −4.4.", "Polar modes are taken at their transverse frequencies.", "A negative frequency is an imaginary one.", "Wavevectors q are in the reciprocal axes of the conventional cell. After ≡ comes the shortest equivalent one.", "The vibrations are calculated without spin–orbit coupling, which can shift them with such heavy atoms."], "caution": "Some of these results are doubtful; see the notes after them.", "structure": {"cell": {"a": 7.655, "b": 10.629, "c": 7.642}, "sites": [["Ca", "4a", 0, 0, 0], ["Ca", "4c", 0.25, 0.25, 0.25], ["Bi", "4b", 0, 0, 0.5], ["Bi", "4d", 0.25, 0.25, 0.75], ["O", "4e", 0, 0.25, 0.8531], ["O", "8h", 0, 0.0971, 0.2641], ["O", "16j", 0.2177, 0.1182, 0.5525]], "relaxed_in": "r²SCAN", "starting_structure": "a guess, made by putting other elements into another crystal's structure, and relaxing or resizing it with learned potentials"}, "values": {"highest_mode_slope_cm-1_per_GPa": null, "highest_mode_gruneisen_parameter": null, "least_gruneisen_parameter_of_modes_from_50_cm-1": null, "modes": [{"frequency_cm-1": -75, "symmetry": "B2u", "allowed_in": "infrared", "gruneisen_parameter": null, "slope_cm-1_per_GPa": null, "kinetic_energy_and_motion": "O 49%, Ca 49%"}, {"frequency_cm-1": 77, "symmetry": "B1u", "allowed_in": "infrared", "gruneisen_parameter": null, "slope_cm-1_per_GPa": null, "kinetic_energy_and_motion": "Ca 85%"}, {"frequency_cm-1": 90, "symmetry": "B3u", "allowed_in": "infrared", "gruneisen_parameter": null, "slope_cm-1_per_GPa": null, "kinetic_energy_and_motion": "Ca 94%"}, {"frequency_cm-1": 90, "symmetry": "B2u", "allowed_in": "infrared", "gruneisen_parameter": null, "slope_cm-1_per_GPa": null, "kinetic_energy_and_motion": "Bi 73%"}, {"frequency_cm-1": 93, "symmetry": "Au", "allowed_in": "neither Raman nor infrared", "gruneisen_parameter": null, "slope_cm-1_per_GPa": null, "kinetic_energy_and_motion": "Bi 88%"}, {"frequency_cm-1": 98, "symmetry": "B1u", "allowed_in": "infrared", "gruneisen_parameter": null, "slope_cm-1_per_GPa": null, "kinetic_energy_and_motion": "Bi 81%"}, {"frequency_cm-1": 100, "symmetry": "B3u", "allowed_in": "infrared", "gruneisen_parameter": null, "slope_cm-1_per_GPa": null, "kinetic_energy_and_motion": "Bi 76%"}, {"frequency_cm-1": 108, "symmetry": "B3g", "allowed_in": "Raman", "gruneisen_parameter": null, "slope_cm-1_per_GPa": null, "kinetic_energy_and_motion": "O 100%"}, {"frequency_cm-1": 108, "symmetry": "Au", "allowed_in": "neither Raman nor infrared", "gruneisen_parameter": null, "slope_cm-1_per_GPa": null, "kinetic_energy_and_motion": "Ca 61%, Bi 33%"}, {"frequency_cm-1": 116, "symmetry": "B3u", "allowed_in": "infrared", "gruneisen_parameter": null, "slope_cm-1_per_GPa": null, "kinetic_energy_and_motion": "Bi 56%, Ca 37%"}, {"frequency_cm-1": 119, "symmetry": "B2u", "allowed_in": "infrared", "gruneisen_parameter": null, "slope_cm-1_per_GPa": null, "kinetic_energy_and_motion": "Bi 40%, Ca 36%, O 24%"}, {"frequency_cm-1": 120, "symmetry": "B1g", "allowed_in": "Raman", "gruneisen_parameter": null, "slope_cm-1_per_GPa": null, "kinetic_energy_and_motion": "O 100%"}, {"frequency_cm-1": 125, "symmetry": "B1u", "allowed_in": "infrared", "gruneisen_parameter": null, "slope_cm-1_per_GPa": null, "kinetic_energy_and_motion": "Bi 57%, Ca 26%, O 17%"}, {"frequency_cm-1": 138, "symmetry": "Au", "allowed_in": "neither Raman nor infrared", "gruneisen_parameter": null, "slope_cm-1_per_GPa": null, "kinetic_energy_and_motion": "Ca 59%, Bi 35%"}, {"frequency_cm-1": 140, "symmetry": "B1u", "allowed_in": "infrared", "gruneisen_parameter": null, "slope_cm-1_per_GPa": null, "kinetic_energy_and_motion": "Ca 56%, Bi 23%, O 22%"}, {"frequency_cm-1": 143, "symmetry": "B3u", "allowed_in": "infrared", "gruneisen_parameter": null, "slope_cm-1_per_GPa": null, "kinetic_energy_and_motion": "Ca 55%, Bi 40%"}, {"frequency_cm-1": 146, "symmetry": "B2u", "allowed_in": "infrared", "gruneisen_parameter": null, "slope_cm-1_per_GPa": null, "kinetic_energy_and_motion": "Bi 41%, Ca 32%, O 27%"}, {"frequency_cm-1": 159, "symmetry": "B3g", "allowed_in": "Raman", "gruneisen_parameter": null, "slope_cm-1_per_GPa": null, "kinetic_energy_and_motion": "O 100%"}, {"frequency_cm-1": 177, "symmetry": "B1u", "allowed_in": "infrared", "gruneisen_parameter": null, "slope_cm-1_per_GPa": null, "kinetic_energy_and_motion": "Ca 77%"}, {"frequency_cm-1": 183, "symmetry": "B3u", "allowed_in": "infrared", "gruneisen_parameter": null, "slope_cm-1_per_GPa": null, "kinetic_energy_and_motion": "Ca 73%, O 18%"}, {"frequency_cm-1": 185, "symmetry": "Au", "allowed_in": "neither Raman nor infrared", "gruneisen_parameter": null, "slope_cm-1_per_GPa": null, "kinetic_energy_and_motion": "Ca 63%, O 26%"}, {"frequency_cm-1": 188, "symmetry": "B1u", "allowed_in": "infrared", "gruneisen_parameter": null, "slope_cm-1_per_GPa": null, "kinetic_energy_and_motion": "Bi 61%, O 21%, Ca 18%"}, {"frequency_cm-1": 190, "symmetry": "B2u", "allowed_in": "infrared", "gruneisen_parameter": null, "slope_cm-1_per_GPa": null, "kinetic_energy_and_motion": "O 49%, Ca 42%"}, {"frequency_cm-1": 209, "symmetry": "B2u", "allowed_in": "infrared", "gruneisen_parameter": null, "slope_cm-1_per_GPa": null, "kinetic_energy_and_motion": "O 49%, Ca 44%"}, {"frequency_cm-1": 226, "symmetry": "B3u", "allowed_in": "infrared", "gruneisen_parameter": null, "slope_cm-1_per_GPa": null, "kinetic_energy_and_motion": "O 80%"}, {"frequency_cm-1": 228, "symmetry": "B2g", "allowed_in": "Raman", "gruneisen_parameter": null, "slope_cm-1_per_GPa": null, "kinetic_energy_and_motion": "O 100%"}, {"frequency_cm-1": 232, "symmetry": "B1u", "allowed_in": "infrared", "gruneisen_parameter": null, "slope_cm-1_per_GPa": null, "kinetic_energy_and_motion": "O 46%, Ca 37%, Bi 17%"}, {"frequency_cm-1": 239, "symmetry": "Au", "allowed_in": "neither Raman nor infrared", "gruneisen_parameter": null, "slope_cm-1_per_GPa": null, "kinetic_energy_and_motion": "O 93%"}, {"frequency_cm-1": 265, "symmetry": "Ag", "allowed_in": "Raman", "gruneisen_parameter": null, "slope_cm-1_per_GPa": null, "kinetic_energy_and_motion": "O 100%"}, {"frequency_cm-1": 274, "symmetry": "B1g", "allowed_in": "Raman", "gruneisen_parameter": null, "slope_cm-1_per_GPa": null, "kinetic_energy_and_motion": "O 100%"}, {"frequency_cm-1": 291, "symmetry": "Au", "allowed_in": "neither Raman nor infrared", "gruneisen_parameter": null, "slope_cm-1_per_GPa": null, "kinetic_energy_and_motion": "O 92%"}, {"frequency_cm-1": 291, "symmetry": "Ag", "allowed_in": "Raman", "gruneisen_parameter": null, "slope_cm-1_per_GPa": null, "kinetic_energy_and_motion": "O 100%"}, {"frequency_cm-1": 293, "symmetry": "B1u", "allowed_in": "infrared", "gruneisen_parameter": null, "slope_cm-1_per_GPa": null, "kinetic_energy_and_motion": "O 45%, Ca 34%, Bi 21%"}, {"frequency_cm-1": 293, "symmetry": "B2u", "allowed_in": "infrared", "gruneisen_parameter": null, "slope_cm-1_per_GPa": null, "kinetic_energy_and_motion": "O 47%, Bi 32%, Ca 21%"}, {"frequency_cm-1": 301, "symmetry": "B3u", "allowed_in": "infrared", "gruneisen_parameter": null, "slope_cm-1_per_GPa": null, "kinetic_energy_and_motion": "O 91%"}, {"frequency_cm-1": 308, "symmetry": "B3g", "allowed_in": "Raman", "gruneisen_parameter": null, "slope_cm-1_per_GPa": null, "kinetic_energy_and_motion": "O 100%"}, {"frequency_cm-1": 325, "symmetry": "B2g", "allowed_in": "Raman", "gruneisen_parameter": null, "slope_cm-1_per_GPa": null, "kinetic_energy_and_motion": "O 100%"}, {"frequency_cm-1": 343, "symmetry": "B2u", "allowed_in": "infrared", "gruneisen_parameter": null, "slope_cm-1_per_GPa": null, "kinetic_energy_and_motion": "O 65%, Ca 29%"}, {"frequency_cm-1": 348, "symmetry": "B1u", "allowed_in": "infrared", "gruneisen_parameter": null, "slope_cm-1_per_GPa": null, "kinetic_energy_and_motion": "O 78%"}, {"frequency_cm-1": 352, "symmetry": "B1g", "allowed_in": "Raman", "gruneisen_parameter": null, "slope_cm-1_per_GPa": null, "kinetic_energy_and_motion": "O 100%"}, {"frequency_cm-1": 372, "symmetry": "B2u", "allowed_in": "infrared", "gruneisen_parameter": null, "slope_cm-1_per_GPa": null, "kinetic_energy_and_motion": "O 72%, Ca 18%"}, {"frequency_cm-1": 376, "symmetry": "B3u", "allowed_in": "infrared", "gruneisen_parameter": null, "slope_cm-1_per_GPa": null, "kinetic_energy_and_motion": "O 71%, Bi 27%; stretches Bi–O"}, {"frequency_cm-1": 377, "symmetry": "Au", "allowed_in": "neither Raman nor infrared", "gruneisen_parameter": null, "slope_cm-1_per_GPa": null, "kinetic_energy_and_motion": "O 72%, Bi 24%"}, {"frequency_cm-1": 388, "symmetry": "B1u", "allowed_in": "infrared", "gruneisen_parameter": null, "slope_cm-1_per_GPa": null, "kinetic_energy_and_motion": "O 65%, Ca 21%"}, {"frequency_cm-1": 397, "symmetry": "B2g", "allowed_in": "Raman", "gruneisen_parameter": null, "slope_cm-1_per_GPa": null, "kinetic_energy_and_motion": "O 100%"}, {"frequency_cm-1": 403, "symmetry": "Ag", "allowed_in": "Raman", "gruneisen_parameter": null, "slope_cm-1_per_GPa": null, "kinetic_energy_and_motion": "O 100%"}, {"frequency_cm-1": 404, "symmetry": "B1u", "allowed_in": "infrared", "gruneisen_parameter": null, "slope_cm-1_per_GPa": null, "kinetic_energy_and_motion": "O 76%, Bi 20%"}, {"frequency_cm-1": 412, "symmetry": "B3g", "allowed_in": "Raman", "gruneisen_parameter": null, "slope_cm-1_per_GPa": null, "kinetic_energy_and_motion": "O 100%"}, {"frequency_cm-1": 414, "symmetry": "Ag", "allowed_in": "Raman", "gruneisen_parameter": null, "slope_cm-1_per_GPa": null, "kinetic_energy_and_motion": "O 100%"}, {"frequency_cm-1": 518, "symmetry": "B2u", "allowed_in": "infrared", "gruneisen_parameter": null, "slope_cm-1_per_GPa": null, "kinetic_energy_and_motion": "O 92%; stretches Bi–O"}, {"frequency_cm-1": 519, "symmetry": "B3g", "allowed_in": "Raman", "gruneisen_parameter": null, "slope_cm-1_per_GPa": null, "kinetic_energy_and_motion": "O 100%; stretches Bi–O"}, {"frequency_cm-1": 530, "symmetry": "B1g", "allowed_in": "Raman", "gruneisen_parameter": null, "slope_cm-1_per_GPa": null, "kinetic_energy_and_motion": "O 100%; stretches Bi–O"}, {"frequency_cm-1": 536, "symmetry": "B2g", "allowed_in": "Raman", "gruneisen_parameter": null, "slope_cm-1_per_GPa": null, "kinetic_energy_and_motion": "O 100%; stretches Bi–O"}, {"frequency_cm-1": 540, "symmetry": "B1u", "allowed_in": "infrared", "gruneisen_parameter": null, "slope_cm-1_per_GPa": null, "kinetic_energy_and_motion": "O 93%; stretches Bi–O"}, {"frequency_cm-1": 550, "symmetry": "Ag", "allowed_in": "Raman", "gruneisen_parameter": null, "slope_cm-1_per_GPa": null, "kinetic_energy_and_motion": "O 100%; stretches Bi–O"}, {"frequency_cm-1": 589, "symmetry": "B2u", "allowed_in": "infrared", "gruneisen_parameter": null, "slope_cm-1_per_GPa": null, "kinetic_energy_and_motion": "O 96%; stretches Bi–O"}, {"frequency_cm-1": 619, "symmetry": "B1u", "allowed_in": "infrared", "gruneisen_parameter": null, "slope_cm-1_per_GPa": null, "kinetic_energy_and_motion": "O 96%; stretches Bi–O"}, {"frequency_cm-1": 627, "symmetry": "B3u", "allowed_in": "infrared", "gruneisen_parameter": null, "slope_cm-1_per_GPa": null, "kinetic_energy_and_motion": "O 96%; stretches Bi–O"}, {"frequency_cm-1": 645, "symmetry": "Au", "allowed_in": "neither Raman nor infrared", "gruneisen_parameter": null, "slope_cm-1_per_GPa": null, "kinetic_energy_and_motion": "O 97%; stretches Bi–O"}, {"frequency_cm-1": 684, "symmetry": "B3g", "allowed_in": "Raman", "gruneisen_parameter": null, "slope_cm-1_per_GPa": null, "kinetic_energy_and_motion": "O 100%; stretches Bi–O"}, {"frequency_cm-1": 707, "symmetry": "Ag", "allowed_in": "Raman", "gruneisen_parameter": null, "slope_cm-1_per_GPa": null, "kinetic_energy_and_motion": "O 100%; stretches Bi–O"}, {"frequency_cm-1": 709, "symmetry": "B3u", "allowed_in": "infrared", "gruneisen_parameter": null, "slope_cm-1_per_GPa": null, "kinetic_energy_and_motion": "O 97%; stretches Bi–O"}, {"frequency_cm-1": 741, "symmetry": "B2g", "allowed_in": "Raman", "gruneisen_parameter": null, "slope_cm-1_per_GPa": null, "kinetic_energy_and_motion": "O 100%; stretches Bi–O"}], "bulk_modulus_GPa": 121, "percent_change_of_axes_for_1_percent_of_volume": {"a": 0.28, "b": 0.34, "c": 0.38}}, "ground_state": {"method": "r²SCAN", "program": "dft", "energy_above_hull_meV_per_atom": 0, "magnetic_order": "none"}, "notes_on_the_results": {"notes": ["An imaginary frequency means that in r²SCAN the crystal would distort along that vibration. Moving the atoms along the vibration at 75i cm⁻¹ would lower the space group to Ima2.", "No shift counts as a value, since the structure is unstable as calculated.", "Its harmonic spectrum, by frozen waves, has a mode of 102i cm⁻¹ at the zone-boundary point q = (0, 0, 1) ≡ (0, 1, 0), so the crystal may distort at 0 K, and all of this is for the undistorted structure.", "The remaining notes are on the crystal's structure and ground state.", "At its size, the gap in r²SCAN is typically 20 to 40% too narrow, by our tests, and can be under half the real one."]}, "run_times": {"this_property": ["r²SCAN relaxation in a fixed cell, 6 runs (22 atoms, 5×5×5 k-mesh): from 9 s (1 step) to 35 s (4 steps) on 16 vCPUs, summing to 99 s.", "r²SCAN DFPT Γ-point phonons with their ground state, 3 runs (22 atoms, 4×4×4 k-mesh): 64 to 76 s each on 16 vCPUs (AMD EPYC), summing to 3.6 min.", "Together these used 83 vCPU-minutes."]}}